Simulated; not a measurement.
{"material": "amorphous Al₄₀Hf₃₁Nb₂₉ oxide", "nominal_atomic_percent": {"Al": 13.58, "Hf": 10.53, "Nb": 9.85, "O": 66.04}, "how_its_cells_were_made": "The learned potential PET-MAD-S 1.6 cooled 6 melts of about 102 atoms (starting temperature 4100 to 4300 K) at 90 to 95 K/ps, with its pressure corrected to DFT's, to 45% of their starting temperature, and then to 300 K in a few ps. VASP, in r²SCAN+rVV10 without spin, then relaxed each glass's atoms and volume at 0 K. Springs kept the hot anions from pairing. So fast a quench leaves more disorder than a real glass has, and the composition may really crystallise or unmix.", "cell": "Number 3 of 6. One cell's values scatter about the glass's.", "atoms_in_the_cell": {"Al": 14, "Hf": 11, "Nb": 10, "O": 68}, "structure": {"method": "A learned potential's quench, last relaxed in r²SCAN+rVV10 by our DFT code.", "cubic_cell_side_angstrom": 10.752, "positions_angstrom": {"Al": [[6.67, 7.16, 6.05], [10.44, 4.43, 1.02], [8.04, 2.49, 0.62], [8.33, 0.08, 1.63], [3.35, 2.97, 5.14], [7.83, 8.96, 3.98], [6.37, 4.01, 5.02], [9.94, 8.23, 6.46], [5.36, 4.64, 10.68], [8.13, 5.71, 0.28], [9.96, 7.34, 9.83], [1.14, 6.31, 7.69], [2.35, 3.58, 2.07], [3.55, 1.23, 10.72]], "Hf": [[6.51, 0.17, 9.19], [4.22, 4.81, 7.45], [0.18, 9.68, 3.51], [2.63, 7.29, 5.22], [8.91, 5.46, 7.0], [1.46, 9.85, 9.24], [5.05, 10.22, 5.38], [0.59, 1.4, 0.97], [8.11, 1.49, 4.37], [3.32, 9.54, 1.94], [3.78, 1.47, 7.73]], "Nb": [[1.03, 2.9, 8.77], [3.1, 6.39, 10.57], [0.07, 4.13, 4.12], [4.69, 8.44, 7.96], [5.63, 6.43, 2.81], [7.36, 2.73, 7.89], [1.12, 6.8, 2.43], [6.87, 8.44, 0.52], [0.21, 0.47, 6.54], [5.27, 2.14, 2.4]], "O": [[1.59, 3.19, 4.67], [7.81, 9.18, 2.18], [1.61, 5.83, 4.01], [2.92, 3.21, 6.99], [5.46, 3.17, 0.91], [0.16, 8.74, 10.12], [4.67, 4.19, 5.53], [7.24, 1.53, 2.01], [3.97, 4.76, 9.58], [10.4, 5.4, 2.62], [2.79, 2.3, 9.34], [3.78, 8.69, 5.98], [1.75, 6.61, 9.38], [10.5, 9.64, 7.48], [10.53, 8.04, 2.27], [5.26, 6.63, 7.24], [0.67, 0.87, 9.83], [7.54, 10.27, 0.1], [6.03, 8.96, 9.43], [8.21, 7.51, 10.18], [7.46, 0.87, 7.61], [7.56, 2.9, 5.93], [6.83, 5.11, 10.01], [2.01, 0.47, 7.59], [0.26, 3.29, 10.46], [4.16, 6.75, 3.87], [1.08, 10.7, 4.99], [9.35, 3.03, 3.94], [8.37, 7.41, 6.64], [9.38, 0.22, 3.1], [10.21, 5.04, 5.65], [2.51, 7.68, 1.22], [4.66, 5.69, 1.21], [3.7, 3.1, 3.2], [2.9, 8.78, 8.3], [2.88, 10.3, 10.7], [2.72, 6.0, 6.84], [10.15, 6.76, 8.15], [6.31, 4.87, 3.43], [6.96, 10.45, 4.5], [4.91, 10.49, 7.58], [8.63, 4.06, 1.01], [7.35, 2.07, 9.81], [10.68, 2.16, 7.45], [1.89, 8.37, 3.58], [6.15, 2.36, 4.08], [6.75, 7.56, 4.22], [4.88, 1.13, 9.6], [0.81, 7.5, 6.24], [7.12, 5.37, 5.99], [5.19, 8.44, 1.46], [4.09, 1.34, 5.63], [9.98, 5.92, 0.11], [1.93, 5.16, 1.27], [9.36, 1.3, 0.78], [8.66, 4.0, 8.3], [9.34, 0.77, 5.73], [4.17, 9.98, 3.64], [1.34, 10.59, 2.07], [4.35, 7.32, 9.68], [7.19, 6.71, 1.51], [2.54, 2.22, 1.02], [4.51, 0.65, 1.54], [0.58, 3.17, 2.2], [9.46, 8.81, 4.77], [6.17, 8.8, 6.53], [0.87, 4.58, 8.1], [5.52, 3.14, 7.88]]}}, "density": {"method": "The volume that VASP's r²SCAN+rVV10 gave after the learned potential's quench.", "known_error": "It was 4% from the measured density (root mean square) in 45 oxide glasses and dense films.", "g_per_cm3": 5.82}, "thermal_conductivity": {"method": "Calculated by the harmonic theory of Allen and Feldman, in r²SCAN+rVV10 without spin, by our plane-wave PAW DFT code. That relaxed the cell's atoms again at its volume, to 0.003 eV/Å, and found its force constants by perturbation theory, at 500 eV and Γ. They were interpolated to 4×4×4 wavevectors, with the long-ranged forces of the Born charges. A mode's diffusivity sums its couplings to the others by the heat flux, and we gave that sum's delta function a Gaussian's standard deviation of 1.2 meV, which is four spacings of the lower half of the modes. The modes have Bose–Einstein statistics, and the structure is frozen at every temperature. Anharmonicity, the long free paths of sound waves, any electrons' heat and a film's interfaces are left out.", "known_error": "It usually reads low, and it failed its check on films. For about 55 bulk oxide glasses at room temperature, it gave a median 0.8 of the measured value, and 0.65 to 1.1 for eight in ten. About a quarter of those were measured as diffusivities, which we multiplied by our own heat capacities. For 19 oxide and nitride films the median was 0.8 too, but that range was 0.5 to 1.6, and it predicted the changes between one laboratory's films no better than assuming none. In–Zn and In–Ga–Zn oxides read 0.45 to 0.75, and no oxide of Hf or Zr could be checked. Other temperatures are nearly unchecked, and the cold values can be much lower still, as Si₃N₄'s was at 100 K.", "at_300_k_w_per_m_k": 0.889, "along_x_y_and_z_at_300_k_w_per_m_k": [0.82, 0.898, 0.95], "by_temperature_w_per_m_k": {"100 K": 0.405, "150 K": 0.581, "200 K": 0.715, "250 K": 0.815, "300 K": 0.889, "400 K": 0.986, "500 K": 1.04, "600 K": 1.08}}, "dielectric_response": {"method": "Perturbation theory in r²SCAN+rVV10 by our DFT code, on a shifted 2×2×2 mesh, with the ions' part from the harmonic modes at Γ. One soft mode can dominate that part in a cell.", "known_error": "These weren't themselves checked against measurements. In 356 oxide cells both constants were a median 2% above those of a method in VASP, whose static constant erred by about 25% against measured oxides. That one was 1.6 to 1.8 times too high for five of nine films with much La or Zr, and only 0.4 to 0.6 of the four highest measured constants, those of Nb₂O₅, SrTa₂O₆, LaLuO₃ and a bismuth borate.", "electronic_dielectric_constant": 4.01, "static_dielectric_constant": 16.9, "mean_born_charges_e": {"Al": 3.14, "Hf": 5.1, "Nb": 5.51, "O": -2.28}}, "run_times": ["r²SCAN+rVV10 relaxation, perturbation theory with a field and Allen–Feldman sums in our DFT code (103 atoms): 716 s on 16 vCPUs (AMD EPYC)."]}